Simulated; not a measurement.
{"formula": "MgAu2Sb", "space_group": "P4/mmm", "property": "electric field gradients and quadrupole couplings", "method": {"name": "r²SCAN", "program": "dft", "known_error": "These runs use's own PAW data, which differ from the ground state's."}, "notes": ["The gradients are for atoms at rest. Vzz is the tensor's principal value of largest size. A coupling is the size of eQVzz/h, for the isotope's tabulated quadrupole moment Q (Stone, IAEA, INDC(NDS)-0833, 2021).", "Spin–orbit coupling is left out, which can move the gradients at and beside Au and Sb. In our tests it moved some heavy elements' by next to nothing, and Bi's in Bi₂Se₃ by over half."], "caution": "Some of these results are doubtful; see the notes after them.", "values": {"sites": {"Mg": {"Vzz_1e21_V_per_m2": -0.5, "asymmetry": 0.05, "isotope": "25Mg", "quadrupole_coupling_size_MHz": 2.39, "highest_NQR_line_MHz": 0.718}, "Au": {"Vzz_1e21_V_per_m2": -21.8, "asymmetry": 0.02, "Vzz_axis": "along c (towards a neighbouring Au)", "isotope": "197Au", "quadrupole_coupling_size_MHz": 288, "highest_NQR_line_MHz": 144}, "Sb": {"Vzz_1e21_V_per_m2": -28.4, "asymmetry": 0.03, "isotope": "121Sb", "quadrupole_coupling_size_MHz": 373, "highest_NQR_line_MHz": 112}}}, "structure": {"cell": {"a": 3.722, "c": 5.763}, "sites": [["Mg", "1a", 0, 0, 0], ["Au", "2h", 0.5, 0.5, 0.2369], ["Sb", "1b", 0, 0, 0.5]], "relaxed_in": "r²SCAN", "starting_structure": "a calculated one from the Alexandria database"}, "ground_state": {"method": "r²SCAN", "program": "dft", "energy_above_hull_meV_per_atom": 150, "magnetic_order": "none"}, "notes_on_the_results": {"notes": ["By Löwdin's projections in the DFT code, Au's d orbitals hold 9.76 electrons, and dxy + dx²−y² − (dxz + dyz)/2 − dz² is +0.03, with z along the axis of Vzz. These counts move charge from anions to cations, so they compare only between sites with like neighbours, and to about 0.03 electron. A positive imbalance makes Vzz more positive, but uneven p orbitals, which aren't counted, often outweigh it.", "The gradient at Au is less sure than the known error says. Those of linear gold(I) were 11 to 38% too small, and those of square-planar gold(III) up to 1.9 mm/s off, most of all where the measured one is near zero.", "At Mg and Sb, a coarser mesh of k-points may change the gradient by up to a quarter, or by 0.04 × 10²¹ V/m² where it is small.", "The remaining notes are on the crystal's structure and ground state.", "The crystal's relaxation began in space group Pmmm with 4 atoms in the primitive cell, and ended within 0.03 Å of the higher symmetry of space group P4/mmm."]}, "run_times": {"this_property": ["r²SCAN single point with electric field gradients (4 atoms, 12,348 k-points): 2.4 min on 4 vCPUs (Intel Xeon).", "r²SCAN single point with electric field gradients on a coarser k-mesh as a check (4 atoms, 4,800 k-points): 80 s on 4 vCPUs (Intel Xeon).", "r²SCAN single point (4 atoms, 2,700 k-points): 53 s on 4 vCPUs (Intel Xeon).", "Together these used 19 vCPU-minutes."]}}